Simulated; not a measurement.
{"series": "dissociative adsorption, as the site's atoms change (reaction: Si₂H₆(g) → Si₂H₅* + H*; crystal: Si; face: (001)-2×1; cover of the other sites: H; site: the two atoms of one dimer)", "what_changes": "the site's atoms", "about": "These values are gathered from the members' own records, and the series may have further members that aren't given here. A pair of members is compared in the methods that have both. The methods disagree on it if two put it in opposite orders, each by more than any stated margin, and it's otherwise too close to tell if one is within that margin. Signs are counted likewise. A percentage is null where the mean size is within the margin. Agreement between methods doesn't show that they're right.", "quantities": [{"quantity": "the barrier from the lowest earlier minimum on the surface to the saddle, in eV", "methods_and_checks": [{"for": ["at the two atoms of one dimer (bare Ge and bare Ge)"], "about": "Plane-wave PAW DFT on slabs in the DFT code, with no zero-point terms. A learned potential proposed the structures, r²SCAN+rVV10 converged them, and any other method is a single point on those. This sort of step missed our check against measurements. Against 3 measured activation energies of hydrides' and HCl's sticking on Si(001) and Ge(001), with zero-point terms added and the lowest of our mechanisms for each, r²SCAN+rVV10 was off by 0.33 eV on average (98% of their mean size), and too low in each. On the same structures the error was 0.26 eV (77%) in HSE06-D3(BJ), 0.21 eV (62%) in rev-vdW-DF2, 0.19 eV (57%) in RPBE. An apparent activation energy of sticking is only a rough measure of the saddle's energy from the gas. RPBE has no dispersion term, so can put a state that dispersion binds, as it does a large adsorbed molecule, far too high. The methods' agreement is therefore also counted without it."}, {"for": ["at the two atoms of one dimer (bare Si and bare Ge)", "at the two atoms of one dimer (bare Si and bare Si)"], "about": "Plane-wave PAW DFT on slabs in the DFT code, with no zero-point terms. A learned potential proposed the structures, r²SCAN+rVV10 converged them, and any other method is a single point on those. This sort of step missed our check against measurements. Against 3 measured activation energies of hydrides' and HCl's sticking on Si(001) and Ge(001), with zero-point terms added and the lowest of our mechanisms for each, r²SCAN+rVV10 was off by 0.33 eV on average (98% of their mean size), and too low in each. On the same structures the error was 0.26 eV (77%) in HSE06-D3(BJ), 0.21 eV (62%) in rev-vdW-DF2, 0.19 eV (57%) in RPBE. An apparent activation energy of sticking is only a rough measure of the saddle's energy from the gas. RPBE has no dispersion term, so can put a state that dispersion binds, as it does a large adsorbed molecule, far too high. The methods' agreement is therefore also counted without it. A value “on a cluster” is a hybrid's on the slab, corrected to the named method on a cluster that is cut from it, and so isn't independent of that hybrid's."}], "members": [{"member": "at the two atoms of one dimer (bare Ge and bare Ge)", "r²SCAN+rVV10": 0.4, "HSE06-D3(BJ)": 0.45, "rev-vdW-DF2": 0.49, "RPBE": 0.48, "ωB97M-V": 0.6}, {"member": "at the two atoms of one dimer (bare Si and bare Ge)", "r²SCAN+rVV10": 0.22, "CCSD(T) on a cluster": 0.34, "HSE06-D3(BJ)": 0.27, "rev-vdW-DF2": 0.29, "RPBE": 0.26, "ωB97M-V": 0.39}, {"member": "at the two atoms of one dimer (bare Si and bare Si)", "r²SCAN+rVV10": 0.14, "CCSD(T) on a cluster": 0.25, "HSE06-D3(BJ)": 0.16, "rev-vdW-DF2": 0.19, "RPBE": 0.17, "ωB97M-V on a cluster": 0.27}], "agreement": {"margin": 0.03, "all methods but RPBE and CCSD(T) on a cluster and ωB97M-V on a cluster": {"on_each_member's_sign": {"agree": 3, "disagree": 0}, "on_each_pair's_order": {"agree": 3, "disagree": 0}}, "all methods": {"on_each_member's_sign": {"agree": 3, "disagree": 0}, "on_each_pair's_order": {"agree": 3, "disagree": 0}}, "HSE06-D3(BJ) against r²SCAN+rVV10": {"on_each_member's_sign": {"agree": 3, "disagree": 0}, "on_each_pair's_order": {"agree": 3, "disagree": 0}, "mean_difference": 0.04, "mean_absolute_difference_as_percent_of_the_mean_size": 15.8, "mean_absolute_difference_in_changes_between_members_as_percent_of_their_mean_size": 11.5}, "rev-vdW-DF2 against r²SCAN+rVV10": {"on_each_member's_sign": {"agree": 3, "disagree": 0}, "on_each_pair's_order": {"agree": 3, "disagree": 0}, "mean_difference": 0.07, "mean_absolute_difference_as_percent_of_the_mean_size": 27.6, "mean_absolute_difference_in_changes_between_members_as_percent_of_their_mean_size": 15.4}, "ωB97M-V against r²SCAN+rVV10": {"on_each_member's_sign": {"agree": 2, "disagree": 0}, "on_each_pair's_order": {"agree": 1, "disagree": 0}, "mean_difference": 0.185, "mean_absolute_difference_as_percent_of_the_mean_size": 59.7, "mean_absolute_difference_in_changes_between_members_as_percent_of_their_mean_size": 16.7}, "RPBE against r²SCAN+rVV10": {"on_each_member's_sign": {"agree": 3, "disagree": 0}, "on_each_pair's_order": {"agree": 3, "disagree": 0}, "mean_difference": 0.05, "mean_absolute_difference_as_percent_of_the_mean_size": 19.7, "mean_absolute_difference_in_changes_between_members_as_percent_of_their_mean_size": 19.2}, "CCSD(T) on a cluster against r²SCAN+rVV10": {"on_each_member's_sign": {"agree": 2, "disagree": 0}, "on_each_pair's_order": {"agree": 1, "disagree": 0}, "mean_difference": 0.115, "mean_absolute_difference_as_percent_of_the_mean_size": 63.9, "mean_absolute_difference_in_changes_between_members_as_percent_of_their_mean_size": 12.5}}}, {"quantity": "the largest rise on the whole way from the reactants to the products, any desorption included, in eV", "methods_and_checks": [{"for": ["at the two atoms of one dimer (bare Ge and bare Ge)"], "about": "Plane-wave PAW DFT on slabs in the DFT code, with no zero-point terms. A learned potential proposed the structures, r²SCAN+rVV10 converged them, and any other method is a single point on those. This sort of step missed our check against measurements. Against 3 measured activation energies of hydrides' and HCl's sticking on Si(001) and Ge(001), with zero-point terms added and the lowest of our mechanisms for each, r²SCAN+rVV10 was off by 0.33 eV on average (98% of their mean size), and too low in each. On the same structures the error was 0.26 eV (77%) in HSE06-D3(BJ), 0.21 eV (62%) in rev-vdW-DF2, 0.19 eV (57%) in RPBE. An apparent activation energy of sticking is only a rough measure of the saddle's energy from the gas. RPBE has no dispersion term, so can put a state that dispersion binds, as it does a large adsorbed molecule, far too high. The methods' agreement is therefore also counted without it."}, {"for": ["at the two atoms of one dimer (bare Si and bare Ge)", "at the two atoms of one dimer (bare Si and bare Si)"], "about": "Plane-wave PAW DFT on slabs in the DFT code, with no zero-point terms. A learned potential proposed the structures, r²SCAN+rVV10 converged them, and any other method is a single point on those. This sort of step missed our check against measurements. Against 3 measured activation energies of hydrides' and HCl's sticking on Si(001) and Ge(001), with zero-point terms added and the lowest of our mechanisms for each, r²SCAN+rVV10 was off by 0.33 eV on average (98% of their mean size), and too low in each. On the same structures the error was 0.26 eV (77%) in HSE06-D3(BJ), 0.21 eV (62%) in rev-vdW-DF2, 0.19 eV (57%) in RPBE. An apparent activation energy of sticking is only a rough measure of the saddle's energy from the gas. RPBE has no dispersion term, so can put a state that dispersion binds, as it does a large adsorbed molecule, far too high. The methods' agreement is therefore also counted without it. A value “on a cluster” is a hybrid's on the slab, corrected to the named method on a cluster that is cut from it, and so isn't independent of that hybrid's."}], "members": [{"member": "at the two atoms of one dimer (bare Ge and bare Ge)", "r²SCAN+rVV10": 0.4, "HSE06-D3(BJ)": 0.45, "rev-vdW-DF2": 0.49, "RPBE": 0.65, "ωB97M-V": 0.6}, {"member": "at the two atoms of one dimer (bare Si and bare Ge)", "r²SCAN+rVV10": 0.22, "CCSD(T) on a cluster": 0.34, "HSE06-D3(BJ)": 0.27, "rev-vdW-DF2": 0.29, "RPBE": 0.39, "ωB97M-V": 0.39}, {"member": "at the two atoms of one dimer (bare Si and bare Si)", "r²SCAN+rVV10": 0.14, "CCSD(T) on a cluster": 0.25, "HSE06-D3(BJ)": 0.16, "rev-vdW-DF2": 0.19, "RPBE": 0.31, "ωB97M-V on a cluster": 0.27}], "agreement": {"margin": 0.03, "all methods but RPBE and CCSD(T) on a cluster and ωB97M-V on a cluster": {"on_each_member's_sign": {"agree": 3, "disagree": 0}, "on_each_pair's_order": {"agree": 3, "disagree": 0}}, "all methods": {"on_each_member's_sign": {"agree": 3, "disagree": 0}, "on_each_pair's_order": {"agree": 3, "disagree": 0}}, "HSE06-D3(BJ) against r²SCAN+rVV10": {"on_each_member's_sign": {"agree": 3, "disagree": 0}, "on_each_pair's_order": {"agree": 3, "disagree": 0}, "mean_difference": 0.04, "mean_absolute_difference_as_percent_of_the_mean_size": 15.8, "mean_absolute_difference_in_changes_between_members_as_percent_of_their_mean_size": 11.5}, "rev-vdW-DF2 against r²SCAN+rVV10": {"on_each_member's_sign": {"agree": 3, "disagree": 0}, "on_each_pair's_order": {"agree": 3, "disagree": 0}, "mean_difference": 0.07, "mean_absolute_difference_as_percent_of_the_mean_size": 27.6, "mean_absolute_difference_in_changes_between_members_as_percent_of_their_mean_size": 15.4}, "ωB97M-V against r²SCAN+rVV10": {"on_each_member's_sign": {"agree": 2, "disagree": 0}, "on_each_pair's_order": {"agree": 1, "disagree": 0}, "mean_difference": 0.185, "mean_absolute_difference_as_percent_of_the_mean_size": 59.7, "mean_absolute_difference_in_changes_between_members_as_percent_of_their_mean_size": 16.7}, "RPBE against r²SCAN+rVV10": {"on_each_member's_sign": {"agree": 3, "disagree": 0}, "on_each_pair's_order": {"agree": 3, "disagree": 0}, "mean_difference": 0.197, "mean_absolute_difference_as_percent_of_the_mean_size": 77.6, "mean_absolute_difference_in_changes_between_members_as_percent_of_their_mean_size": 30.8}, "CCSD(T) on a cluster against r²SCAN+rVV10": {"on_each_member's_sign": {"agree": 2, "disagree": 0}, "on_each_pair's_order": {"agree": 1, "disagree": 0}, "mean_difference": 0.115, "mean_absolute_difference_as_percent_of_the_mean_size": 63.9, "mean_absolute_difference_in_changes_between_members_as_percent_of_their_mean_size": 12.5}}}, {"quantity": "the saddle's energy from the gas, in eV", "methods_and_checks": [{"for": ["at the two atoms of one dimer (bare Ge and bare Ge)"], "about": "Plane-wave PAW DFT on slabs in the DFT code, with no zero-point terms. A learned potential proposed the structures, r²SCAN+rVV10 converged them, and any other method is a single point on those. This sort of step missed our check against measurements. Against 3 measured activation energies of hydrides' and HCl's sticking on Si(001) and Ge(001), with zero-point terms added and the lowest of our mechanisms for each, r²SCAN+rVV10 was off by 0.33 eV on average (98% of their mean size), and too low in each. On the same structures the error was 0.26 eV (77%) in HSE06-D3(BJ), 0.21 eV (62%) in rev-vdW-DF2, 0.19 eV (57%) in RPBE. An apparent activation energy of sticking is only a rough measure of the saddle's energy from the gas. RPBE has no dispersion term, so can put a state that dispersion binds, as it does a large adsorbed molecule, far too high. The methods' agreement is therefore also counted without it."}, {"for": ["at the two atoms of one dimer (bare Si and bare Ge)", "at the two atoms of one dimer (bare Si and bare Si)"], "about": "Plane-wave PAW DFT on slabs in the DFT code, with no zero-point terms. A learned potential proposed the structures, r²SCAN+rVV10 converged them, and any other method is a single point on those. This sort of step missed our check against measurements. Against 3 measured activation energies of hydrides' and HCl's sticking on Si(001) and Ge(001), with zero-point terms added and the lowest of our mechanisms for each, r²SCAN+rVV10 was off by 0.33 eV on average (98% of their mean size), and too low in each. On the same structures the error was 0.26 eV (77%) in HSE06-D3(BJ), 0.21 eV (62%) in rev-vdW-DF2, 0.19 eV (57%) in RPBE. An apparent activation energy of sticking is only a rough measure of the saddle's energy from the gas. RPBE has no dispersion term, so can put a state that dispersion binds, as it does a large adsorbed molecule, far too high. The methods' agreement is therefore also counted without it. A value “on a cluster” is a hybrid's on the slab, corrected to the named method on a cluster that is cut from it, and so isn't independent of that hybrid's."}], "members": [{"member": "at the two atoms of one dimer (bare Ge and bare Ge)", "r²SCAN+rVV10": -0.03, "HSE06-D3(BJ)": -0.14, "rev-vdW-DF2": 0.11, "RPBE": 0.65, "ωB97M-V": 0.06}, {"member": "at the two atoms of one dimer (bare Si and bare Ge)", "r²SCAN+rVV10": -0.28, "CCSD(T) on a cluster": -0.2, "HSE06-D3(BJ)": -0.4, "rev-vdW-DF2": -0.16, "RPBE": 0.39, "ωB97M-V": -0.24}, {"member": "at the two atoms of one dimer (bare Si and bare Si)", "r²SCAN+rVV10": -0.32, "CCSD(T) on a cluster": -0.2, "HSE06-D3(BJ)": -0.49, "rev-vdW-DF2": -0.23, "RPBE": 0.31, "ωB97M-V on a cluster": -0.3}], "agreement": {"margin": 0.03, "all methods but RPBE and CCSD(T) on a cluster and ωB97M-V on a cluster": {"on_each_member's_sign": {"agree": 2, "disagree": 1}, "on_each_pair's_order": {"agree": 3, "disagree": 0}}, "all methods": {"on_each_member's_sign": {"agree": 0, "disagree": 3}, "on_each_pair's_order": {"agree": 2, "disagree": 0, "too_close_to_tell": 1}}, "HSE06-D3(BJ) against r²SCAN+rVV10": {"on_each_member's_sign": {"agree": 2, "disagree": 0, "too_close_to_tell": 1}, "on_each_pair's_order": {"agree": 3, "disagree": 0}, "mean_difference": -0.133, "mean_absolute_difference_as_percent_of_the_mean_size": 63.5, "mean_absolute_difference_in_changes_between_members_as_percent_of_their_mean_size": 20.7}, "rev-vdW-DF2 against r²SCAN+rVV10": {"on_each_member's_sign": {"agree": 2, "disagree": 0, "too_close_to_tell": 1}, "on_each_pair's_order": {"agree": 3, "disagree": 0}, "mean_difference": 0.117, "mean_absolute_difference_as_percent_of_the_mean_size": 55.6, "mean_absolute_difference_in_changes_between_members_as_percent_of_their_mean_size": 17.2}, "ωB97M-V against r²SCAN+rVV10": {"on_each_member's_sign": {"agree": 1, "disagree": 0, "too_close_to_tell": 1}, "on_each_pair's_order": {"agree": 1, "disagree": 0}, "mean_difference": 0.065, "mean_absolute_difference_as_percent_of_the_mean_size": 41.9, "mean_absolute_difference_in_changes_between_members_as_percent_of_their_mean_size": 20.0}, "RPBE against r²SCAN+rVV10": {"on_each_member's_sign": {"agree": 0, "disagree": 2, "too_close_to_tell": 1}, "on_each_pair's_order": {"agree": 3, "disagree": 0}, "mean_difference": 0.66, "mean_absolute_difference_as_percent_of_the_mean_size": 314.3, "mean_absolute_difference_in_changes_between_members_as_percent_of_their_mean_size": 17.2}, "CCSD(T) on a cluster against r²SCAN+rVV10": {"on_each_member's_sign": {"agree": 2, "disagree": 0}, "on_each_pair's_order": {"agree": 0, "disagree": 0, "too_close_to_tell": 1}, "mean_difference": 0.1, "mean_absolute_difference_as_percent_of_the_mean_size": 33.3, "mean_absolute_difference_in_changes_between_members_as_percent_of_their_mean_size": 100.0}}}, {"quantity": "the adsorption energy, in eV", "methods_and_checks": [{"for": ["at the two atoms of one dimer (bare Ge and bare Ge)"], "about": "Plane-wave PAW DFT on slabs in the DFT code, with no zero-point terms. A learned potential proposed the structures, r²SCAN+rVV10 converged them, and any other method is a single point on those. This sort of step missed our check against measurements. Against 3 measured activation energies of hydrides' and HCl's sticking on Si(001) and Ge(001), with zero-point terms added and the lowest of our mechanisms for each, r²SCAN+rVV10 was off by 0.33 eV on average (98% of their mean size), and too low in each. On the same structures the error was 0.26 eV (77%) in HSE06-D3(BJ), 0.21 eV (62%) in rev-vdW-DF2, 0.19 eV (57%) in RPBE. An apparent activation energy of sticking is only a rough measure of the saddle's energy from the gas. RPBE has no dispersion term, so can put a state that dispersion binds, as it does a large adsorbed molecule, far too high. The methods' agreement is therefore also counted without it."}, {"for": ["at the two atoms of one dimer (bare Si and bare Ge)", "at the two atoms of one dimer (bare Si and bare Si)"], "about": "Plane-wave PAW DFT on slabs in the DFT code, with no zero-point terms. A learned potential proposed the structures, r²SCAN+rVV10 converged them, and any other method is a single point on those. This sort of step missed our check against measurements. Against 3 measured activation energies of hydrides' and HCl's sticking on Si(001) and Ge(001), with zero-point terms added and the lowest of our mechanisms for each, r²SCAN+rVV10 was off by 0.33 eV on average (98% of their mean size), and too low in each. On the same structures the error was 0.26 eV (77%) in HSE06-D3(BJ), 0.21 eV (62%) in rev-vdW-DF2, 0.19 eV (57%) in RPBE. An apparent activation energy of sticking is only a rough measure of the saddle's energy from the gas. RPBE has no dispersion term, so can put a state that dispersion binds, as it does a large adsorbed molecule, far too high. The methods' agreement is therefore also counted without it. A value “on a cluster” is a hybrid's on the slab, corrected to the named method on a cluster that is cut from it, and so isn't independent of that hybrid's."}], "members": [{"member": "at the two atoms of one dimer (bare Ge and bare Ge)", "r²SCAN+rVV10": -0.43, "HSE06-D3(BJ)": -0.58, "rev-vdW-DF2": -0.38, "RPBE": 0.18, "ωB97M-V": -0.54}, {"member": "at the two atoms of one dimer (bare Si and bare Ge)", "r²SCAN+rVV10": -0.51, "CCSD(T) on a cluster": -0.54, "HSE06-D3(BJ)": -0.67, "rev-vdW-DF2": -0.46, "RPBE": 0.13, "ωB97M-V": -0.62}, {"member": "at the two atoms of one dimer (bare Si and bare Si)", "r²SCAN+rVV10": -0.46, "CCSD(T) on a cluster": -0.45, "HSE06-D3(BJ)": -0.65, "rev-vdW-DF2": -0.43, "RPBE": 0.15, "ωB97M-V on a cluster": -0.57}], "agreement": {"margin": 0.03, "all methods but RPBE and CCSD(T) on a cluster and ωB97M-V on a cluster": {"on_each_member's_sign": {"agree": 3, "disagree": 0}, "on_each_pair's_order": {"agree": 1, "disagree": 0, "too_close_to_tell": 2}}, "all methods": {"on_each_member's_sign": {"agree": 0, "disagree": 3}, "on_each_pair's_order": {"agree": 1, "disagree": 0, "too_close_to_tell": 2}}, "HSE06-D3(BJ) against r²SCAN+rVV10": {"on_each_member's_sign": {"agree": 3, "disagree": 0}, "on_each_pair's_order": {"agree": 1, "disagree": 0, "too_close_to_tell": 2}, "mean_difference": -0.167, "mean_absolute_difference_as_percent_of_the_mean_size": 35.7, "mean_absolute_difference_in_changes_between_members_as_percent_of_their_mean_size": 50.0}, "rev-vdW-DF2 against r²SCAN+rVV10": {"on_each_member's_sign": {"agree": 3, "disagree": 0}, "on_each_pair's_order": {"agree": 1, "disagree": 0, "too_close_to_tell": 2}, "mean_difference": 0.0433, "mean_absolute_difference_as_percent_of_the_mean_size": 9.3, "mean_absolute_difference_in_changes_between_members_as_percent_of_their_mean_size": 25.0}, "ωB97M-V against r²SCAN+rVV10": {"on_each_member's_sign": {"agree": 2, "disagree": 0}, "on_each_pair's_order": {"agree": 1, "disagree": 0}, "mean_difference": -0.11, "mean_absolute_difference_as_percent_of_the_mean_size": 23.4, "mean_absolute_difference_in_changes_between_members_as_percent_of_their_mean_size": 0.0}, "RPBE against r²SCAN+rVV10": {"on_each_member's_sign": {"agree": 0, "disagree": 3}, "on_each_pair's_order": {"agree": 1, "disagree": 0, "too_close_to_tell": 2}, "mean_difference": 0.62, "mean_absolute_difference_as_percent_of_the_mean_size": 132.9, "mean_absolute_difference_in_changes_between_members_as_percent_of_their_mean_size": 37.5}, "CCSD(T) on a cluster against r²SCAN+rVV10": {"on_each_member's_sign": {"agree": 2, "disagree": 0}, "on_each_pair's_order": {"agree": 1, "disagree": 0}, "mean_difference": -0.01, "mean_absolute_difference_as_percent_of_the_mean_size": 4.1, "mean_absolute_difference_in_changes_between_members_as_percent_of_their_mean_size": 80.0}}}, {"quantity": "the reaction energy, in eV", "methods_and_checks": [{"for": ["at the two atoms of one dimer (bare Ge and bare Ge)"], "about": "Plane-wave PAW DFT on slabs in the DFT code, with no zero-point terms. A learned potential proposed the structures, r²SCAN+rVV10 converged them, and any other method is a single point on those. This sort of step missed our check against measurements. Against 3 measured activation energies of hydrides' and HCl's sticking on Si(001) and Ge(001), with zero-point terms added and the lowest of our mechanisms for each, r²SCAN+rVV10 was off by 0.33 eV on average (98% of their mean size), and too low in each. On the same structures the error was 0.26 eV (77%) in HSE06-D3(BJ), 0.21 eV (62%) in rev-vdW-DF2, 0.19 eV (57%) in RPBE. An apparent activation energy of sticking is only a rough measure of the saddle's energy from the gas. RPBE has no dispersion term, so can put a state that dispersion binds, as it does a large adsorbed molecule, far too high. The methods' agreement is therefore also counted without it."}, {"for": ["at the two atoms of one dimer (bare Si and bare Ge)", "at the two atoms of one dimer (bare Si and bare Si)"], "about": "Plane-wave PAW DFT on slabs in the DFT code, with no zero-point terms. A learned potential proposed the structures, r²SCAN+rVV10 converged them, and any other method is a single point on those. This sort of step missed our check against measurements. Against 3 measured activation energies of hydrides' and HCl's sticking on Si(001) and Ge(001), with zero-point terms added and the lowest of our mechanisms for each, r²SCAN+rVV10 was off by 0.33 eV on average (98% of their mean size), and too low in each. On the same structures the error was 0.26 eV (77%) in HSE06-D3(BJ), 0.21 eV (62%) in rev-vdW-DF2, 0.19 eV (57%) in RPBE. An apparent activation energy of sticking is only a rough measure of the saddle's energy from the gas. RPBE has no dispersion term, so can put a state that dispersion binds, as it does a large adsorbed molecule, far too high. The methods' agreement is therefore also counted without it. A value “on a cluster” is a hybrid's on the slab, corrected to the named method on a cluster that is cut from it, and so isn't independent of that hybrid's."}], "members": [{"member": "at the two atoms of one dimer (bare Ge and bare Ge)", "r²SCAN+rVV10": -1.97, "HSE06-D3(BJ)": -2.14, "rev-vdW-DF2": -1.67, "RPBE": -1.03, "ωB97M-V": -2.12}, {"member": "at the two atoms of one dimer (bare Si and bare Ge)", "r²SCAN+rVV10": -2.28, "CCSD(T) on a cluster": -2.43, "HSE06-D3(BJ)": -2.45, "rev-vdW-DF2": -2.01, "RPBE": -1.34, "ωB97M-V": -2.44}, {"member": "at the two atoms of one dimer (bare Si and bare Si)", "r²SCAN+rVV10": -2.53, "CCSD(T) on a cluster": -2.57, "HSE06-D3(BJ)": -2.69, "rev-vdW-DF2": -2.32, "RPBE": -1.68, "ωB97M-V on a cluster": -2.62}], "agreement": {"margin": 0.03, "all methods but RPBE and CCSD(T) on a cluster and ωB97M-V on a cluster": {"on_each_member's_sign": {"agree": 3, "disagree": 0}, "on_each_pair's_order": {"agree": 3, "disagree": 0}}, "all methods": {"on_each_member's_sign": {"agree": 3, "disagree": 0}, "on_each_pair's_order": {"agree": 3, "disagree": 0}}, "HSE06-D3(BJ) against r²SCAN+rVV10": {"on_each_member's_sign": {"agree": 3, "disagree": 0}, "on_each_pair's_order": {"agree": 3, "disagree": 0}, "mean_difference": -0.167, "mean_absolute_difference_as_percent_of_the_mean_size": 7.4, "mean_absolute_difference_in_changes_between_members_as_percent_of_their_mean_size": 1.8}, "rev-vdW-DF2 against r²SCAN+rVV10": {"on_each_member's_sign": {"agree": 3, "disagree": 0}, "on_each_pair's_order": {"agree": 3, "disagree": 0}, "mean_difference": 0.26, "mean_absolute_difference_as_percent_of_the_mean_size": 11.5, "mean_absolute_difference_in_changes_between_members_as_percent_of_their_mean_size": 16.1}, "ωB97M-V against r²SCAN+rVV10": {"on_each_member's_sign": {"agree": 2, "disagree": 0}, "on_each_pair's_order": {"agree": 1, "disagree": 0}, "mean_difference": -0.155, "mean_absolute_difference_as_percent_of_the_mean_size": 7.3, "mean_absolute_difference_in_changes_between_members_as_percent_of_their_mean_size": 3.2}, "RPBE against r²SCAN+rVV10": {"on_each_member's_sign": {"agree": 3, "disagree": 0}, "on_each_pair's_order": {"agree": 3, "disagree": 0}, "mean_difference": 0.91, "mean_absolute_difference_as_percent_of_the_mean_size": 40.3, "mean_absolute_difference_in_changes_between_members_as_percent_of_their_mean_size": 16.1}, "CCSD(T) on a cluster against r²SCAN+rVV10": {"on_each_member's_sign": {"agree": 2, "disagree": 0}, "on_each_pair's_order": {"agree": 1, "disagree": 0}, "mean_difference": -0.095, "mean_absolute_difference_as_percent_of_the_mean_size": 4.0, "mean_absolute_difference_in_changes_between_members_as_percent_of_their_mean_size": 44.0}}}]}